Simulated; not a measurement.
{"formula": "Y3Sc2Al3O12", "space_group": "Ia-3d", "property": "relaxed structure and ground state", "method": {"name": "SCAN", "program": "VASP 6.6.1", "in_general": "The crystal is relaxed with density functional theory in VASP, a plane-wave PAW code, using SCAN, a meta-GGA functional, with spin. DFT starts from a learned potential's guess (PET-MAD or PET-OMat) where that lies near the starting structure, and from the starting structure too where the guess goes far. A few collinear magnetic orders are tried wherever a moment survives, and the relaxation keeps the starting symmetry unless such an order lowers it. All this is at 0 K, for perfectly ordered crystals, without zero-point energy, spin–orbit coupling, a Hubbard U or long-range dispersion forces. VASP gives the energies, forces and stresses, and our own optimiser moves the atoms and the cell, with the stress corrected for the finite cutoff."}, "values": {"volume_Å3_per_atom": 11.67, "density_g_per_cm3": 4.48, "formation_energy_eV_per_atom": -3.752, "band_gap_eV": 4.94, "least_direct_gap_eV": 4.94, "magnetic_order": "none"}, "structure": {"cell": {"a": 12.316}, "sites": [["Y", "24c", 0.125, 0, 0.25], ["Sc", "16a", 0, 0, 0], ["Al", "24d", 0.375, 0, 0.25], ["O", "96h", 0.0316, 0.0566, 0.6568]], "relaxed_in": "SCAN", "starting_structure": "a calculated one from the Materials Project", "before_relaxation": {"space_group": "Ia-3d", "cell": {"a": 12.447}, "sites": [["Y", "24c", 0.125, 0, 0.25], ["Sc", "16a", 0, 0, 0], ["Al", "24d", 0.375, 0, 0.25], ["O", "96h", 0.0313, 0.0565, 0.6568]]}}, "notes_on_the_results": {"notes": ["Relaxed Y₃Sc₂Al₃O₁₂: space group Ia-3d, 80 atoms in the primitive cell, 11.67 Å³ per atom, 4.48 g/cm³", "Neighbours: Y has 8 O (4 at 2.35 and 4 at 2.44 Å). Sc has 6 O at 2.09 Å [ScO₆ octahedron, angles 86 to 94°]. Al has 4 O at 1.77 Å [AlO₄ tetrahedron, angles 99 to 115°]. O has 1 Al at 1.77 Å, 1 Sc at 2.09 Å (Al–O–Sc 126°) and 2 Y at 2.35 and 2.44 Å. The shortest Y–Al distance is 3.08 Å, Y–Sc 3.44 Å, Sc–Al 3.44 Å, Y–Y 3.77 Å and Al–Al 3.77 Å.", "Formation energy: −3.752 eV per atom, from hcp Y (space group P6_3/mmc, ferromagnetic in SCAN, unlike the real metal), hcp Sc (space group P6_3/mmc, ferromagnetic in SCAN, unlike the real metal), fcc Al (space group Fm-3m) and O₂ molecules.", "Magnetism: no moments survive from a start with parallel spins.", "Band gap (SCAN): 4.94 eV, direct, at Γ."]}, "run_times": {"this_calculation": ["The learned potential PET-MAD, first guess at the structure, which DFT may not use (80 atoms): 20 s on 4 vCPUs (AMD EPYC).", "VASP, SCAN single point, 2 runs (80 atoms): 21 min (3×3×3 k-mesh) and 26 min (2×2×2 k-mesh, spin-polarised, light settings) on 16 vCPUs.", "The learned potential PET-OMat, finite-difference Hessian to precondition DFT's relaxation (80 atoms): 17 s on 4 vCPUs (AMD EPYC).", "VASP, SCAN relaxation (80 atoms, 2×2×2 k-mesh, 3 steps): 45 min on 16 vCPUs (AMD EPYC).", "VASP, SCAN single point with band energies (80 atoms, 3×3×3 k-mesh, bands at 10 k-points): 45 min on 16 vCPUs (AMD EPYC).", "Together these used 37 vCPU-hours."]}}